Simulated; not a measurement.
{"series": "Capture at the levels of C_O–Nb_Hf in monoclinic HfO₂", "what_changes": "the charge", "about": "These values are gathered from the members' own records, and the series may have further members that aren't given here. A pair of members is compared in the methods that have both. The methods disagree on it if two put it in opposite orders, each by more than any stated margin, and it's otherwise too close to tell if one is within that margin. Signs are counted likewise. A percentage is null where the mean size is within the margin. Agreement between methods doesn't show that they're right.", "quantities": [{"quantity": "the level above the valence band, in eV", "methods_and_checks": ["DFT, in supercells of 120 to 224 sites, with the screened hybrid HSE06, r²SCAN with 1/ε∞ of exact exchange (DD-r²SCAN), the middle-range hybrid HISS and plain r²SCAN. Each has its own band edges and its own curves, along the line between the two charges' minima. A small v is a vacancy. HSE06's levels passed their lab check, missing 55 measured ones, mostly in Si, Ge and GaN, by 0.13 eV on average (10% of the gap), while HISS's and r²SCAN's failed it. HSE06's differences within a host missed by 0.14 eV, nearly their own mean size, its only three in oxides were about 0.4 eV too shallow, and no gate oxide or silicon nitride was checked."], "members": [{"member": "(0/-1)", "note": "It lies on site 1 of O's 2 kinds (4 Hf at a mean 2.20 Å in the crystal). 0 is never the stable charge.", "HSE06": 2.49, "DD-r²SCAN": 3.0, "HISS": 3.13, "r²SCAN": 1.78}, {"member": "(-1/-2)", "note": "It lies on site 1 of O's 2 kinds (4 Hf at a mean 2.20 Å in the crystal).", "HSE06": 4.99, "DD-r²SCAN": 5.38, "HISS": 5.48, "r²SCAN": 4.27}], "agreement": {"margin": 0.03, "all methods": {"on_each_member's_sign": {"agree": 2, "disagree": 0}, "on_each_pair's_order": {"disagree": 0}}, "DD-r²SCAN against HSE06": {"on_each_member's_sign": {"agree": 2, "disagree": 0}, "on_each_pair's_order": {"disagree": 0}, "mean_difference": 0.45, "mean_absolute_difference_as_percent_of_the_mean_size": 12.0, "mean_absolute_difference_in_changes_between_members_as_percent_of_their_mean_size": 4.8}, "HISS against HSE06": {"on_each_member's_sign": {"agree": 2, "disagree": 0}, "on_each_pair's_order": {"disagree": 0}, "mean_difference": 0.565, "mean_absolute_difference_as_percent_of_the_mean_size": 15.1, "mean_absolute_difference_in_changes_between_members_as_percent_of_their_mean_size": 6.0}, "r²SCAN against HSE06": {"on_each_member's_sign": {"agree": 2, "disagree": 0}, "on_each_pair's_order": {"disagree": 0}, "mean_difference": -0.715, "mean_absolute_difference_as_percent_of_the_mean_size": 19.1, "mean_absolute_difference_in_changes_between_members_as_percent_of_their_mean_size": 0.4}}}, {"quantity": "the mean of the two charges' relaxation energies, in eV", "methods_and_checks": ["DFT, in supercells of 120 to 224 sites, with the screened hybrid HSE06, r²SCAN with 1/ε∞ of exact exchange (DD-r²SCAN), the middle-range hybrid HISS and plain r²SCAN. Each has its own band edges and its own curves, along the line between the two charges' minima. A small v is a vacancy. These missed their lab check: 20 in HSE06, mostly in GaN, were too large by 0.17 eV on average (53% of their mean), as an offset and not a factor, though changes within a host were good to 28%."], "members": [{"member": "(0/-1)", "note": "It lies on site 1 of O's 2 kinds (4 Hf at a mean 2.20 Å in the crystal). 0 is never the stable charge.", "HSE06": 1.05, "DD-r²SCAN": 1.1, "HISS": 1.16, "r²SCAN": 0.97}, {"member": "(-1/-2)", "note": "It lies on site 1 of O's 2 kinds (4 Hf at a mean 2.20 Å in the crystal). r²SCAN's rests on an extended curve.", "HSE06": 0.81, "DD-r²SCAN": 0.86, "HISS": 0.92, "r²SCAN": 0.7}], "agreement": {"margin": 0.03, "all methods": {"on_each_member's_sign": {"agree": 2, "disagree": 0}, "on_each_pair's_order": {"disagree": 0}}, "DD-r²SCAN against HSE06": {"on_each_member's_sign": {"agree": 2, "disagree": 0}, "on_each_pair's_order": {"disagree": 0}, "mean_difference": 0.05, "mean_absolute_difference_as_percent_of_the_mean_size": 5.4, "mean_absolute_difference_in_changes_between_members_as_percent_of_their_mean_size": 0.0}, "HISS against HSE06": {"on_each_member's_sign": {"agree": 2, "disagree": 0}, "on_each_pair's_order": {"disagree": 0}, "mean_difference": 0.11, "mean_absolute_difference_as_percent_of_the_mean_size": 11.8, "mean_absolute_difference_in_changes_between_members_as_percent_of_their_mean_size": 0.0}, "r²SCAN against HSE06": {"on_each_member's_sign": {"agree": 2, "disagree": 0}, "on_each_pair's_order": {"disagree": 0}, "mean_difference": -0.095, "mean_absolute_difference_as_percent_of_the_mean_size": 10.2, "mean_absolute_difference_in_changes_between_members_as_percent_of_their_mean_size": 12.5}}}, {"quantity": "the classical barrier to capturing an electron, in eV, where the level is in the gap and the curves give one under 2.5", "methods_and_checks": ["DFT, in supercells of 120 to 224 sites, with the screened hybrid HSE06, r²SCAN with 1/ε∞ of exact exchange (DD-r²SCAN), the middle-range hybrid HISS and plain r²SCAN. Each has its own band edges and its own curves, along the line between the two charges' minima. A small v is a vacancy. These missed their lab check: half of 16 in HSE06 were 0.12 to 2.3 eV where the measured activation energy is under 0.09, so a high one doesn't show that the real capture is slow."], "members": [{"member": "(0/-1)", "note": "It lies on site 1 of O's 2 kinds (4 Hf at a mean 2.20 Å in the crystal). 0 is never the stable charge."}, {"member": "(-1/-2)", "note": "It lies on site 1 of O's 2 kinds (4 Hf at a mean 2.20 Å in the crystal).", "HSE06": 0.0, "DD-r²SCAN": 0.04, "HISS": 0.01, "r²SCAN": 0.05}]}]}